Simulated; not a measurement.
{"formula": "C17H15IO2S", "space_group": "P-1", "property": "relaxed structure and formation energy", "method": {"name": "r²SCAN+rVV10", "program": "dft", "known_error": "On molecular and organic crystals with hydrogen in our tests, none with a Hubbard U, it put 14 formation energies 0.1 eV per atom below their measured enthalpies, and made volumes 5% too small, on average. Its competing phases and elements may have used any of our builds. Put on one zero, their energies agreed within 0.13 meV per atom in nine of ten, but about one magnetic run in fifty ended in another state."}, "notes": ["The values with spin–orbit coupling rest on a further run, with no atom moved. All the others leave it out.", "The hull is built from a list of measured and predicted phases of these elements, in the same method. Most of those were relaxed by a learned potential and then loosely by DFT, which in a few left the potential's cell as it was.", "The formation energy leaves out zero-point energy, which matters with so much hydrogen.", "The cohesive energy is relative to free atoms, and not to free molecules.", "An organic compound can lie far above the hull and still keep, since its bonds change only over high barriers.", "The groups are judged by their atoms' distances, and leave out bonds to metals.", "A label such as C1 counts that element's sites, in the structure's order.", "The formation energy is relative to graphite, H₂ molecules, O₂ molecules, orthorhombic S₈ and solid I₂.", "Our list of phases has no other structure of this formula, so none was compared.", "In a crystal of molecules, the gap in r²SCAN+rVV10 was typically 35 to 45% narrower than by G₀W₀ in our tests."], "values": {"formation_energy_eV_per_atom": -0.082, "energy_above_hull_meV_per_atom": 198, "cohesive_energy_eV_per_atom": 4.98, "band_gap_eV": 2.85, "gap_is_direct": false, "least_direct_gap_eV": 2.94, "density_g_per_cm3": 1.86, "volume_Å3_per_atom": 10.2, "magnetic_order": "none", "formation_energy_with_spin_orbit_eV_per_atom": -0.082, "band_gap_with_spin_orbit_eV": 2.83, "least_direct_gap_with_spin_orbit_eV": 2.93, "covalent_groups_of_non_metals_per_formula_unit": {"C17H15IO2S": 1}, "dimensions_of_bonding": 0, "is_polar": false, "nearest_neighbours_Å": {"C–H": 1.08, "C–O": 1.37, "C–C": 1.38, "O–S": 1.5, "C–I": 2.11}, "neighbours": {"C1 and C13": "3 H at 1.09 Å and 1 C at 1.49 Å", "C2, C6, C10, C12, C15 and C16": "1 H at 1.08 to 1.09 Å and 2 C at 1.38 to 1.40 Å (C–C–C 117 to 121°)", "C3, C7, C11 and C17": "3 C at 1.38 to 1.49 Å", "C4": "2 C at 1.39 and 1.40 Å (123° apart) and 1 I at 2.11 Å", "C5 and C9": "1 O at 1.37 Å and 2 C at 1.38 to 1.44 Å", "C8": "2 C at 1.38 and 1.44 Å (107° apart) and 1 S at 1.76 Å", "C14": "3 H at 1.09 Å and 1 S at 1.81 Å", "H1, H2, H3, H4, H5, H6, H7, H8, H9, H10, H11, H12, H13, H14 and H15": "1 C at 1.08 to 1.09 Å", "O1": "2 C at 1.37 Å (108° apart)", "O2": "1 S at 1.50 Å", "S": "1 O at 1.50 Å and 2 C at 1.76 and 1.81 Å", "I": "1 C at 2.11 Å"}, "lowest_mixture_of_other_formulas": [{"formula": "C", "share_of_atoms": 0.401}, {"formula": "CH4", "space_group": "I-43m", "share_of_atoms": 0.359, "formation_energy_eV_per_atom": -0.258, "structure_is_from": "the Materials Project"}, {"formula": "(H3O)I·2H2O", "space_group": "Cc", "share_of_atoms": 0.204, "formation_energy_eV_per_atom": -0.923, "structure_is_by_analogy": true}, {"formula": "S", "share_of_atoms": 0.028}, {"formula": "I2", "share_of_atoms": 0.009}], "energy_above_that_mixture_meV_per_atom": 198}, "structure": {"cell": {"a": 7.377, "b": 9.542, "c": 11.332, "alpha": 75.72, "beta": 82.77, "gamma": 72.08}, "sites": [["C", "2i", -0.0095, 0.4066, 0.3851], ["C", "2i", 0.0048, 0.3112, 0.1925], ["C", "2i", 0.0448, 0.2852, 0.3145], ["C", "2i", 0.0591, 0.1939, 0.1303], ["C", "2i", 0.1394, 0.1373, 0.3666], ["C", "2i", 0.1532, 0.0461, 0.1842], ["C", "2i", 0.193, 0.0179, 0.3067], ["C", "2i", 0.2825, 0.8874, 0.3969], ["C", "2i", 0.2811, 0.9352, 0.5023], ["C", "2i", 0.3037, 0.9442, 0.715], ["C", "2i", 0.3534, 0.8635, 0.6218], ["C", "2i", 0.3754, 0.8791, 0.829], ["C", "2i", 0.4315, 0.3368, 0.0195], ["C", "2i", 0.4357, 0.2895, 0.7192], ["C", "2i", 0.4564, 0.3491, 0.2367], ["C", "2i", 0.4763, 0.7161, 0.6478], ["C", "2i", 0.4951, 0.7313, 0.8559], ["H", "2i", -0.0213, 0.4904, 0.6683], ["H", "2i", 0.0675, 0.575, 0.8543], ["H", "2i", 0.162, 0.566, 0.5882], ["H", "2i", 0.067, 0.37, 0.4687], ["H", "2i", 0.1895, 0.9564, 0.1352], ["H", "2i", 0.2064, 0.0573, 0.6977], ["H", "2i", 0.3356, 0.9439, 0.8995], ["H", "2i", 0.3118, 0.4385, 0.0186], ["H", "2i", 0.3318, 0.2794, 0.6635], ["H", "2i", 0.3592, 0.4626, 0.2197], ["H", "2i", 0.3845, 0.2564, 0.9864], ["H", "2i", 0.3822, 0.3941, 0.7515], ["H", "2i", 0.4559, 0.6333, 0.0452], ["H", "2i", 0.4699, 0.1919, 0.7951], ["H", "2i", 0.477, 0.3475, 0.4232], ["O", "2i", 0.1941, 0.0876, 0.4841], ["O", "2i", 0.209, 0.6931, 0.2959], ["S", "2i", 0.351, 0.701, 0.3759], ["I", "2i", 0.0129, 0.7575, 0.0526]], "relaxed_in": "r²SCAN+rVV10", "before_relaxation": {"source": "a measured one from the Crystallography Open Database", "space_group": "P-1", "cell": {"a": 7.682, "b": 9.648, "c": 11.374, "alpha": 75.41, "beta": 84.06, "gamma": 71.68}, "sites": [["C", "2i", 0.0053, 0.4109, 0.3783], ["C", "2i", 0.0068, 0.3137, 0.1896], ["C", "2i", 0.0492, 0.2888, 0.3105], ["C", "2i", 0.0549, 0.1963, 0.1293], ["C", "2i", 0.1397, 0.141, 0.3648], ["C", "2i", 0.1452, 0.0494, 0.1855], ["C", "2i", 0.1875, 0.0221, 0.308], ["C", "2i", 0.2754, 0.8916, 0.4004], ["C", "2i", 0.2778, 0.9394, 0.5038], ["C", "2i", 0.2985, 0.9478, 0.7165], ["C", "2i", 0.3492, 0.8686, 0.6251], ["C", "2i", 0.3695, 0.8839, 0.8313], ["C", "2i", 0.4355, 0.329, 0.0146], ["C", "2i", 0.4462, 0.2883, 0.7022], ["C", "2i", 0.4607, 0.3406, 0.2309], ["C", "2i", 0.4716, 0.7234, 0.653], ["C", "2i", 0.4905, 0.7385, 0.8598], ["H", "2i", 0.0203, 0.4914, 0.6798], ["H", "2i", 0.0561, 0.5875, 0.8531], ["H", "2i", 0.1026, 0.5927, 0.5683], ["H", "2i", 0.11, 0.3965, 0.4272], ["H", "2i", 0.1771, 0.9711, 0.1434], ["H", "2i", 0.2147, 0.0462, 0.6998], ["H", "2i", 0.3353, 0.9401, 0.8921], ["H", "2i", 0.3408, 0.425, 0.0137], ["H", "2i", 0.3586, 0.2781, 0.6505], ["H", "2i", 0.3796, 0.4401, 0.2133], ["H", "2i", 0.3822, 0.2604, 0.991], ["H", "2i", 0.3934, 0.3809, 0.7307], ["H", "2i", 0.4648, 0.6543, 0.0428], ["H", "2i", 0.473, 0.202, 0.7721], ["H", "2i", 0.4913, 0.332, 0.4082], ["O", "2i", 0.1954, 0.0924, 0.4832], ["O", "2i", 0.2168, 0.6949, 0.2993], ["S", "2i", 0.346, 0.705, 0.3834], ["I", "2i", 0.0193, 0.7548, 0.0528]]}}, "measured": ["Measured at 173 K: a = 7.682 Å, b = 9.648 Å, c = 11.374 Å, α = 75.41°, β = 84.06° and γ = 71.68° (Choi et al., Acta Crystallographica E, 2014; COD 2238983). The relaxed volume is 5.1% smaller. In the measured cell, the relaxed fractional coordinates put every atom but H within 0.21 Å of its measured place, and every H within 0.60 Å. A measured place of H is often rough, above all where it was found with X-rays, which hardly see H and put it too near the atom that it is bonded to."], "notes_on_the_results": {"notes": ["DFT reaches this structure both by itself and after a learned potential has taken the relaxation's first steps. No distortion of lower symmetry was looked for, except any that an order of spins or orbitals brings, so the crystal may be unstable against one.", "Its volume ends 5% smaller than in the measured structure from which it began. The calculation leaves out thermal and zero-point expansion.", "The strongest bonds, judged by their lengths, form separate C₁₇H₁₅O₂SI groups, and the shortest contact between those is H–H at 2.36 Å. Between atoms other than H it is O–I at 3.11 Å.", "No moments survive from a start with parallel spins.", "The band gap is indirect, from a point near k = (0.47, 0.3, 0.58) to the zone-boundary point k = (0, 0.5, 0). The least direct gap lies at a point near k = (0.37, 0.63, 0.37). Here k is in the reciprocal axes of the conventional cell."]}, "run_times": {"relaxation_and_ground_state": ["The learned potential PET-MAD, first guess at the structure, which DFT may not use (72 atoms): 63 s on 4 vCPUs (AMD EPYC).", "r²SCAN+rVV10 single point, 3 runs (72 atoms): from 21 s (12 k-points) to 34 s (18 k-points, spin-polarised) on 16 vCPUs (Intel Xeon), summing to 85 s.", "r²SCAN+rVV10 relaxation, 4 runs (72 atoms): from 11 s (18 k-points, 2 steps) to 68 s (60 k-points, 2 steps) on 16 vCPUs, summing to 3.1 min.", "r²SCAN+rVV10 single point with band energies, 3 runs (72 atoms, 18 k-points): from 17 s (bands at 15 k-points) to 1.7 min (bands at 65 k-points) on 16 vCPUs, summing to 2.8 min.", "r²SCAN+rVV10+SOC single point with band energies (72 atoms, 12 k-points, bands at 15 k-points): 65 s on 16 vCPUs (Intel Xeon).", "Together these used 2.3 vCPU-hours."]}}